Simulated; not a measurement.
{"fragment": "cyclo[CH(SiH2)CHCHCHCH]", "formula": "SiC5H7", "face": "tetragonal MoSi₂(110)", "about": "Part of a network of reactions for the thermal atomic layer deposition of MoSi2 on itself. The slab was cut from the crystal at rev-vdW-DF2's lattice (a = 3.215, c = 7.867 Å), and is 6.8 Å thick, with its lowest 50% of atoms held and Mo and Si outermost. In rev-vdW-DF2 its surface energy is 8% above that of the lowest face that was tried, (112), at chemical potentials midway between those of the film's equilibria with its two neighbouring solids. In rev-vdW-DF2's tests of this slab with Cl, CO and an adatom, a finer k-mesh than the energies' moved an energy of adsorption by up to 0.005 eV (0.2%), a wider cell (where the site was the same) by 0.007 eV (0.3%), and more held layers by 0.04 eV (2.1%), where the percentages are of those energies' mean size. The film is taken to be this form of the crystal, though it may grow in another, or be amorphous.", "method": "Plane-wave PAW DFT. rev-vdW-DF2 made the structures and vibrations, from starts that learned potentials proposed, and r²SCAN+rVV10, optB88-vdW and RPBE are single points on those structures. optB88-vdW is close kin to rev-vdW-DF2, so their agreement shows little, and RPBE has no dispersion, so it binds large fragments too weakly. A star marks what is adsorbed. Each fragment is alone in its cell on a clean face, where a film that grows is crowded and rough. Energies are electronic, with no zero-point energy unless they say so. The slab is Mo28Si56, with its lowest 42 atoms held, in a cell of 1.25 nm² by 25 Å, with a dipole correction. Its k-mesh is 2×2 shifted for structures and 3×3 for energies, which are extrapolated from a Gaussian smearing of 0.2 eV. Each energy had a search for lower electronic states. rev-vdW-DF2's also tested for a magnet, and the other methods have spin only where it found one. Free molecules and solids were relaxed in rev-vdW-DF2 too, in cells and meshes of their own, and each method has one cutoff for them and the slab. Atoms count as bonded within 1.22 times the sum of their covalent radii plus 0.1 Å, and hollows of different stacking aren't told apart. Wavenumbers are with the slab held still, so by the reduced mass the stretch of a bond to one of its atoms is too low, by up to about half where that atom is much the lighter.", "search": "The learned potential PET-MAD relaxed 112 starts, which were made by docking it at random sites. It then tried 96 changes to the lowest. Another learned potential relaxed 144 more starts. DFT relaxed 5 of the proposed structures.", "known_errors": ["Against 9 binding energies of H, O and small molecules on Ru, Rh and Ir, derived from measurements, the mean absolute error was 0.33 eV (29% of the mean size) in rev-vdW-DF2, 0.49 (43%) in r²SCAN+rVV10, 0.33 (29%) in optB88-vdW and 0.29 (25%) in RPBE. In rev-vdW-DF2, all of them were too strong. RPBE's error is mostly that of NH₃ and two alkanes, which it binds too weakly or not at all. In rev-vdW-DF2, 7 differences between them of over 0.2 eV (0.61 on average) were 25% off, and 100% had the right sign. So rev-vdW-DF2 missed our pass mark (0.2 eV and 25%, with differences under 50% off and 85% right in sign). Trends between faces are barely tested. No measured case had a halogen, a precursor or a large ligand, or was on Mo or a compound.", "A random 75 early fragments were searched again, about three times as hard and from another seed. In rev-vdW-DF2 that found a state over 0.1 eV lower (3% of a mean formation energy) in 6 of them, by at most 0.8 eV. The larger ones among them had had about 50 to 65 starts on PET-MAD, where later ones have 112."], "first_starts_that_became_something_else_on_PET-MAD": {"[CH]1[CH][CH]2[SiH2][CH]2[CH]1*": 4, "(Cp)* + SiH2*": 4, "[CH]1[CH][CH]2[CH]3[CH]1[SiH2]23*": 1}, "formation_energy_eV": {"reaction": "SiH4(g) + 5 CH4(g) → cyclo[CH(SiH2)CHCHCHCH]* + 8.5 H2(g)", "rev-vdW-DF2": 3.66, "r²SCAN+rVV10": 4.34, "optB88-vdW": 3.88, "RPBE": 5.98, "range": "2.32 eV, 52% of their mean size (0.68 eV without RPBE)", "signs": "agree"}, "in_rev-vdW-DF2": {"bonded": "Si to 1 Mo and 2 Si; H to 1 Mo; C to 1 Mo (×2); C to 1 Si (×2)", "bonds_to_the_slab_Å": {"Si1–Si(s)": [2.4, 2.92], "Si1–Mo(s)": [2.55], "H2–Mo(s)": [1.88], "C6–Mo(s)": [2.4], "C8–Mo(s)": [2.35], "C10–Si(s)": [1.97], "C12–Si(s)": [1.96]}, "own_bonds_Å": {"Si1–H2": 1.66, "Si1–H3": 1.5, "Si1–C4": 1.93, "C4–C6": 1.52, "C6–C8": 1.42, "C8–C10": 1.51, "C4–C12": 1.54, "C10–C12": 1.55}, "bader_charge_e": -1.5, "bader_charges_e": {"Si1": 1.66, "C4": -0.59, "C6": -0.16, "C8": -0.19, "C10": -0.55, "C12": -0.56}, "work_function_eV": {"clean": 4.45, "with_it": 4.08}, "d_band_centre_of_the_bonded_atoms_when_clean_eV": -0.11, "largest_move_of_a_slab_atom_Å": 0.24, "poses_and_their_eV_above_it_on_the_structures_mesh": [["Si to 1 Mo and 2 Si; H to 1 Mo; C to 1 Mo (×2); C to 1 Si (×2)", 0.0], ["Si to 1 Mo and 2 Si; H to 1 Mo; C to 1 Mo (×2); C to 1 Mo and 1 Si; C to 1 Si", 0.14], ["Si to 1 Mo and 2 Si; H to 1 Mo; C to 1 Mo (×2)", 0.35], ["Si to 1 Mo and 2 Si; H to 1 Mo; C to 1 Mo (×2)", 0.43], ["Si to 1 Mo and 1 Si; H to 1 Mo; C to 1 Mo (×2)", 0.46]], "structure_Å": "Si1 0.00 0.00 1.98; H2 -0.84 -1.42 1.79; H3 -0.78 0.72 3.04; C4 1.73 -0.57 2.63; H5 1.65 -0.69 3.74; C6 2.89 0.35 2.30; H7 2.91 1.36 2.70; C8 4.07 -0.40 2.11; H9 5.06 -0.07 2.45; C10 3.74 -1.87 1.98; H11 4.19 -2.51 2.76; C12 2.19 -1.88 1.97; H13 1.76 -2.78 2.44; Si(s) 0.96 0.85 -0.05; Si(s) -1.71 1.23 -0.04; Mo(s) -0.84 -1.24 -0.09; Mo(s) 3.50 0.41 -0.02; Si(s) 4.39 -2.34 0.18; Si(s) 1.68 -1.83 0.08"}, "run_times": ["a search for a fragment's poses with the learned potential PET-MAD (97 atoms): 1,282 s on 16 vCPUs (Intel Xeon).", "relaxations with a learned potential, and not DFT (97 atoms): 26 s on one shared H100.", "rev-vdW-DF2 relaxation of a slab, 6 runs (84 to 97 atoms): 23 to 351 s each on 16 vCPUs (AMD EPYC, Intel Xeon).", "rev-vdW-DF2 single point on a slab, with a search for lower electronic states, 3 runs (84 to 97 atoms): 23 to 341 s each on 16 vCPUs (AMD EPYC).", "r²SCAN+rVV10 single point on a slab, with a search for lower electronic states, 2 runs (84 to 97 atoms): 89 to 143 s each on 16 vCPUs (AMD EPYC).", "optB88-vdW single point on a slab, with a search for lower electronic states, 2 runs (84 to 97 atoms): 34 to 46 s each on 16 vCPUs (AMD EPYC).", "RPBE single point on a slab, with a search for lower electronic states, 2 runs (84 to 97 atoms): 37 to 120 s each on 16 vCPUs (AMD EPYC, Intel Xeon).", "rev-vdW-DF2 force constants of an adsorbate by finite differences in the DFT code, 3 runs (97 atoms): 445 to 678 s each on 16 vCPUs (AMD EPYC, Intel Xeon)."]}